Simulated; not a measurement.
{"formula": "BiB3O6", "space_group": "C2", "property": "the elastic constants, and the bulk, shear and Young's moduli", "method": {"name": "small strains, starting from the crystal as relaxed in AM05", "program": "VASP 6.6.1", "run_in": "AM05", "as_run": ["VASP strained the relaxed crystal, in AM05."], "by_quantity": ["bulk modulus: AM05, Hill's mean"], "in_general": "The cell is strained slightly along each independent direction, its atoms are relaxed, and the elastic constants are read from the stresses, in the ground state's own method and magnetic order. The moduli are Hill's means for a dense polycrystal at 0 K. They say how a perfect crystal gives at first, and nothing of when it yields or breaks. Our DFT code, VASP or ABINIT gives the forces and stresses, and our own scripts fit the constants to them. Outside our DFT code they also relax the atoms, and they correct VASP's stress for its cutoff."}, "notes": ["VASP strained the relaxed crystal, in AM05."], "caution": "Some of these results are doubtful; see the notes after them.", "structure": {"cell": {"a": 6.853, "b": 5.524, "c": 6.642, "beta": 104.98}, "sites": [["Bi", "2a", 0, 0, 0], ["B", "2b", 0, 0.7658, 0.5], ["B", "4c", 0.2518, 0.5965, 0.3058], ["O", "4c", 0.0933, 0.9254, 0.6818], ["O", "4c", 0.1559, 0.6132, 0.4573], ["O", "4c", 0.2159, 0.7237, 0.1219]], "relaxed_in": "AM05", "starting_structure": "a measured one from the Crystallography Open Database"}, "values": {"bulk_modulus_in_GPa": 47, "shear_modulus_in_GPa": 25, "Young's_modulus_in_GPa": 63}, "notes_on_the_results": {"notes": ["Elastic constants in GPa (atoms relaxed under strains of about 1%, x along a and y in the plane of a and b): C₁₁ = 163, C₁₂ = 66.3, C₁₃ = 60.1, C₂₂ = 47.4, C₂₃ = 10.6, C₃₃ = 121, C₄₄ = 6.3, C₅₅ = 64.1, C₆₆ = 64.4, C₁₅ = −52.4, C₂₅ = −1.5, C₃₅ = −63.7, C₄₆ = −9.7.", "A polycrystal, by Hill's mean: bulk modulus 47.4 GPa, shear modulus 24.6 GPa, Young's modulus 62.9 GPa, Poisson's ratio 0.28. The crystal is so anisotropic that the mean is only a rough guide, since Reuss's and Voigt's bounds put the bulk modulus between 27.7 and 67.2 GPa and the shear modulus between 9.3 and 39.9 GPa."]}, "run_times": {"this_calculation": ["The learned potential PET-OMat, finite-difference Hessian to precondition DFT's relaxation, 9 runs (10 atoms): 6 to 10 s each on 4 vCPUs (AMD EPYC), summing to 65 s.", "VASP, AM05 relaxation in a fixed cell for the elastic constants, 9 runs (10 atoms, 192 k-points): from 75 s (2 steps) to 14 min (7 steps) on 16 vCPUs, summing to 43 min.", "Together these used 11 vCPU-hours."]}}